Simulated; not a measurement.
{"formula": "YbZnGaAl2", "space_group": "I4mm", "property": "optical response and colour of a metal", "method": {"name": "r²SCAN", "program": "dft", "known_error": "In our tests on 21 metals, its reflectance near 633 nm missed the measured one by 4 percentage points in the median, but by 19 to 28 in copper, TiN and AuAl₂, and in an earlier test by 38 in VN."}, "notes": ["The spectrum is that of independent particles, without local fields or spin–orbit coupling. The free electrons' damping isn't calculated, but taken as 0.1 eV. The transitions between bands are smeared by 0.1 eV, and their lifetimes, which would smooth peaks and dips, are left out.", "A reflectance is a flat surface's at normal incidence, and the colour is that of its mirror reflection in daylight. They and ε are means over polarisations. The film is free-standing and has that mean ε, and the sunlight is AM1.5G. The sphere is far smaller than the wavelength, and a value for a range is a mean over photon energy. The dip is the lowest clear local minimum from 390 to 750 nm, and its place is only rough.", "Correlation, which makes the electrons of a narrow f band heavier, is left out, so the real plasma energies are probably lower. r²SCAN misplaces the f levels of Yb, so the transitions from or to them are unreliable.", "The lowest plasmon is taken as the first energy at which ε₁ rises through zero with an ε₂ under 2, or under 5 if that zero is sharp. The strongest peak of energy loss can lie far higher. Over 8 eV ε₁ often grazes zero, so the plasmon can be many eV wide, and another zero could have counted. Its energy hasn't been tested against measurement.", "The remaining notes are on the crystal's structure and ground state.", "r²SCAN binds trivalent Yb too weakly, by about 0.6 eV for each Yb atom beyond its usual error, and divalent YbCl₂ by 0.4, in our tests against measurement. It also puts Yb's filled 4f levels too high, which narrows the gap of a compound of divalent Yb or closes it."], "caution": "The crystal's structure or ground state is in some doubt; see the notes after the results.", "structure": {"cell": {"a": 4.092, "c": 11.09}, "sites": [["Yb", "2a", 0, 0, 0], ["Zn", "2a", 0, 0, 0.3873], ["Ga", "2a", 0, 0, 0.6044], ["Al", "4b", 0, 0.5, 0.25]], "relaxed_in": "r²SCAN", "starting_structure": "a calculated one from the Open Quantum Materials Database"}, "values": {"unscreened_plasma_energy_of_free_electrons_eV": 3.97, "least_unscreened_plasma_energy_over_polarisations_eV": 2.64, "polarisation_of_plasmon_and_onset": "across c", "lowest_plasmon_eV": 14.06, "interband_onset_eV": null, "reflectance_percent": {"450 nm": 59, "550 nm": 55, "633 nm": 51, "650 nm": 50}, "permittivity_at_633_nm": {"ε1": 10, "ε2": 23}, "dip_in_reflectance": {"wavelength_nm": 720, "reflectance_percent": 45}, "interband_ε2": {"0.5 eV": 76, "0.75 eV": 52, "1 eV": 31, "1.25 eV": 33, "1.5 eV": 17, "2 eV": 23, "3 eV": 22, "5 eV": 5.8}, "colour_CIELAB": {"L*": 79, "a*": -2, "b*": -4, "C*": 5}, "sunlight_absorbed_by_an_opaque_piece_percent": 41, "daylight_through_a_10_nm_film_percent": 16, "width_of_hyperbolic_range_eV": 0.0, "absorption_of_a_small_sphere_in_water_um2_per_um3": {"400 to 700 nm": 9.9, "700 to 1350 nm": 5.9}, "mean_interband_ε2_from_800_to_2500_nm": 41}, "ground_state": {"method": "r²SCAN", "program": "dft", "energy_above_hull_meV_per_atom": 0, "magnetic_order": "none"}, "notes_on_the_results": {"notes": ["The free electrons' plasma energy is 3.97 eV (4.5 across c and 2.6 along c). The plasmon is given for light polarised across c, where the crystal conducts best. That polarisation's ε₁ first rises through zero at 1.64 eV, but with an ε₂ of 14 that is too damped to count as a plasmon. The lowest zero that is sharp, or has little loss, is the plasmon at 14.06 eV.", "Up to 8 eV, the mean ε₂ of the transitions between bands has local peaks of 82 at 0.6 eV and 29 at 2.4 eV. For light polarised across c, the ε₂ of the transitions between bands is already over 1 at 0.3 eV, the lowest energy that is looked at, so no onset is given. A clear window, in which it stays under 1 just above the plasmon, is looked for only where the plasmon lies under 5 eV.", "At 633 nm, depending on the polarisation, it reflects 50% across c and 55% along c, a contrast of 5 points.", "Between 0.5 and 5 eV, a small sphere of it in water absorbs with its most prominent peak at 1.60 eV, where its cross-section for each volume is 9.9 μm² per μm³ and ε is −1.7 + 14i for the polarisation that absorbs most. By 5 eV that cross-section has risen further, to 66. The sphere's plasmon needs ε₁ near −3.5 and a small ε₂.", "From 0.62 eV to 1.22 eV, ε₁ is negative for one polarisation and positive for another, and that is the widest of several such stretches. But to count as hyperbolic it has to be larger in size than ε₂ in both, and no such range is 0.05 eV wide. Within that stretch it comes nearest at 0.99 eV, where ε is −18 + 32i across c and 19 + 35i along c.", "The remaining notes are on the crystal's structure and ground state.", "Spin–orbit coupling takes the ground state's density of states at the Fermi level from 0.35 to 0.99 per eV per atom. So large a change may come from a sharp peak, and is then unreliable."]}, "run_times": {"this_property": ["r²SCAN single point with independent-particle optics (5 atoms, 800 k-points, 400-point k-mesh for the optics, 62 bands, k·p interpolation between the k-points): 45 s on 4 vCPUs (AMD EPYC)."]}}